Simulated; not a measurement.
{"material": "P6₃/mmc ZrNi₃(10-10) on Pmmn Cu₃Al(001)", "family": "joints between two conductors", "design": {"substrate": "Cu3Al", "film": "ZrNi3", "fit": 1}, "method": "One abrupt interface between two stoichiometric slabs in vacuum, at 0 K, with the film strained to the substrate. Indices are on the axes of each space group's standard setting. Each crystal was relaxed beforehand in r²SCAN+rVV10 in VASP. The learned potential PET-MAD ranked its faces and endings, and with D3 chose the arrangement, and but for magnetic metals and some other magnets set the film's thinning and inner displacements and each slab's far face, which DFT holds as they are. r²SCAN+rVV10 in our DFT code (PAW, 480 eV, dipole correction) relaxed up to 6 Å on each side of the interface, and the same atoms of each slab alone, for up to three pairs of endings. The values are those of the pair with the highest work of separation less the cost of its two cuts, which is the potential's less what the bare slabs gain in DFT.", "check_against_measurements": {"summary": "The works were compared with published values for 30 pairs. The 6 pairs of solid elements, whose values rest on estimated surface energies, were 0.27 J/m² off (root mean square), but the 24 of a metal on a carbide, nitride or boride, mostly measured as liquid drops and then raised by 28% (the median by which the solid metals' calculated surface energies exceed their liquids' measured surface tensions), were 1.3 J/m² too high on average, and their differences hardly beat predicting none (1.15 against 1.26 J/m²). The work functions of 41 faces, nearly all of elements, were 0.31 eV off, and 0.11 eV too low on average. Works between other compounds, and the distance, are unchecked. About a fifth of the library was added after this comparison: most of its magnets, ordered alloys and semimetals, every crystal of over 24 atoms, and those with Pr, Nd or a noble gas.", "properties": {"work of separation": {"bar": "missed, with an error in a change of 1.18 J/m², against a bar of 0.45 and 1.44 for predicting no change", "least_change_taken_as_resolved": "1.45 J/m²"}, "contact potential": {"bar": "missed, with an error in a change of 0.41 eV, against a bar of 0.30 and 0.82 for predicting no change", "least_change_taken_as_resolved": "0.45 eV"}}}, "warnings": ["Nothing tests how far the two crystals would react in time, or whether this interface could be grown. Other faces, endings or oxygen contents can give very different values."], "substrate": {"formula": "Cu3Al", "space_group": "Pmmn", "lattice_lengths_A": [4.175, 5.096, 4.498], "face": "(001)", "cells_in_the_ending": 1, "outer_planes_before_relaxing": "CuAl, Cu₂ at 0.8 Å, Cu₂ at 2.2 Å", "on_the_relaxed_bare_face": "each element's outermost atom lies at a depth of 0.0 Å for Al and 0.1 Å for Cu", "bare_work_function_eV": 4.58}, "film": {"formula": "ZrNi3", "space_group": "P6_3/mmc", "lattice_lengths_A": [5.248, 5.248, 4.263], "face": "(10-10)", "cells_in_the_ending": 1, "outer_planes_before_relaxing": "ZrNi, Ni₂ at 0.8 Å, Ni₂ at 2.2 Å, ZrNi at 3.0 Å", "on_the_relaxed_bare_face": "each element's outermost atom lies at a depth of 0.0 Å for Zr and 0.2 Å for Ni", "note": "The lattice lengths are the unstrained crystal's, and the bare levels the strained film's.", "bare_work_function_eV": 3.88}, "fit": "1 cell of ZrNi₃(10-10) on 1 of Cu₃Al(001), with [0001] along [100], in 21.3 Å² and 48 atoms; the film is strained by −2.1% and −2.9% in the plane and +2.5% along its normal", "values": {"work_of_separation_J_per_m2": 4.15, "shortest_distance_across_A": 2.5, "contact_potential_eV": -0.7}, "standard_errors": {"work_of_separation_J_per_m2": 0.05, "contact_potential_eV": 0.41, "shortest_distance_across_A": 0.01}, "definitions": {"work_of_separation_J_per_m2": "The energy to part the interface into two relaxed slabs, with the film still strained.", "shortest_distance_across_A": "The shortest distance between an atom of the substrate and one of the film.", "contact_potential_eV": "The film's work function less the substrate's, on the bare faces that join.", "standard_errors": "Rough allowances for tied endings, a field in a slab, charge in r²SCAN's bands or a semimetal's gap on the k-mesh. They aren't statistical, and leave out the method's own error."}, "search": ["the learned potential PET-MAD, with D3's dispersion, relaxed 32 placings of 4 pairs of endings, and has a work of separation of 4.59 J/m² for this one", "Cu₃Al ends, before relaxing and in one cell of its face, in CuAl, Cu₂ at 0.8 Å, Cu₂ at 2.2 Å", "ZrNi₃ ends, before relaxing and in one cell of its face, in ZrNi, Ni₂ at 0.8 Å, Ni₂ at 2.2 Å, ZrNi at 3.0 Å"], "other_endings": ["in the same DFT with Cu₃Al ending in Cu₂, CuAl at 0.8 Å, CuAl at 2.3 Å and ZrNi₃ ending in Ni₂, ZrNi at 0.8 Å, ZrNi at 2.4 Å, which ranks 0.02 J/m² behind: contact potential +0.12 eV and work of separation 4.24 J/m², with a bare work function of 4.84 eV for Cu₃Al, a bare work function of 4.96 eV for ZrNi₃ and Ni–Al nearest across (its joined cell's furthest atom, of Cu, moved 0.15 Å)", "in the same DFT with ZrNi₃ ending in Ni₂, ZrNi at 0.8 Å, ZrNi at 2.4 Å, which ranks 0.14 J/m² behind: contact potential +0.38 eV and work of separation 4.14 J/m², with a bare work function of 4.96 eV for ZrNi₃ and Ni–Al nearest across (its joined cell's furthest atom, of Al, moved 0.12 Å)", "another pair of endings ties with the first, in this ranking or in the potential's alone, so its values could have come first"], "bonding": "shortest distance across 2.50 Å (Ni–Al, the film's atom first); contacts within 1.17 times their covalent radii and 0.7 Å of both atoms' shortest: Ni–Al 18.8 per nm² at 2.50–2.51 Å, Ni–Cu 18.8 per nm² at 2.66–2.82 Å, Zr–Cu 18.8 per nm² at 2.71–2.76 Å", "structure": {"cell_A": [[4.175, 0.0, 0.0], [0.0, 5.096, 0.0], [0.0, 0.0, 40.32]], "symbols": "Al Cu Cu Cu Cu Cu Cu Al Al Cu Cu Cu Cu Cu Cu Al Al Cu Cu Cu Cu Cu Cu Al Zr Ni Ni Ni Ni Ni Ni Zr Zr Ni Ni Ni Ni Ni Ni Zr Zr Ni Ni Ni Ni Ni Ni Zr", "substrate_atoms": 24, "positions_from_the_learned_potential_A": [[2.09, 5.09, 7.32], [2.09, 2.55, 7.37], [0.0, 1.28, 7.97], [0.0, 3.81, 7.97], [2.09, 1.27, 9.51], [2.09, 3.82, 9.51], [4.17, 5.09, 10.2], [4.17, 2.55, 10.22], [2.09, 5.1, 11.71], [2.09, 2.55, 11.7], [0.0, 1.27, 12.44], [0.0, 3.83, 12.44], [2.09, 1.28, 13.89], [2.09, 3.82, 13.89], [4.17, 5.1, 14.66], [0.0, 2.55, 14.63], [2.09, 0.01, 16.13], [2.09, 2.55, 16.08], [4.17, 1.3, 16.87], [4.17, 3.8, 16.87], [2.08, 1.32, 18.3], [2.08, 3.79, 18.29], [4.17, 0.01, 19.0], [4.17, 2.56, 19.24], [4.17, 0.0, 33.0], [4.16, 2.55, 32.79], [2.08, 3.74, 32.2], [2.08, 1.37, 32.2], [4.16, 1.33, 30.74], [4.16, 3.77, 30.74], [2.08, 2.55, 30.02], [2.08, 0.0, 29.93], [4.16, 2.55, 28.38], [4.16, 0.0, 28.24], [2.08, 1.2, 27.53], [2.07, 3.9, 27.53], [4.16, 3.9, 26.11], [4.16, 1.2, 26.11], [2.08, 0.0, 25.4], [2.07, 2.55, 25.25], [4.17, 0.0, 23.73], [4.16, 2.55, 23.58], [2.08, 3.74, 22.87], [2.08, 1.37, 22.87], [4.17, 1.36, 21.43], [4.17, 3.74, 21.43], [2.08, 2.55, 20.64], [2.08, 0.0, 20.71]], "relaxed_positions_A": [[2.09, 5.09, 7.32], [2.09, 2.55, 7.37], [0.0, 1.28, 7.97], [0.0, 3.81, 7.97], [2.09, 1.27, 9.51], [2.09, 3.82, 9.51], [4.17, 5.09, 10.2], [4.17, 2.55, 10.22], [2.09, 5.1, 11.71], [2.09, 2.55, 11.7], [0.0, 1.27, 12.44], [0.0, 3.83, 12.44], [2.09, 1.28, 13.89], [2.09, 3.82, 13.89], [4.17, 5.1, 14.66], [-0.0, 2.55, 14.65], [2.09, 0.0, 16.14], [2.09, 2.55, 16.1], [4.17, 1.3, 16.89], [4.17, 3.8, 16.89], [2.08, 1.32, 18.31], [2.08, 3.78, 18.31], [4.17, 0.0, 19.01], [4.17, 2.55, 19.27], [4.17, 0.0, 33.02], [4.17, 2.55, 32.81], [2.08, 3.74, 32.21], [2.08, 1.37, 32.21], [4.17, 1.33, 30.76], [4.17, 3.77, 30.76], [2.08, 2.55, 30.03], [2.08, 0.0, 29.95], [4.17, 2.55, 28.39], [4.17, 0.0, 28.26], [2.08, 1.2, 27.55], [2.08, 3.9, 27.54], [4.17, 3.9, 26.13], [4.17, 1.2, 26.13], [2.08, 0.0, 25.41], [2.08, 2.55, 25.27], [4.17, 0.0, 23.75], [4.17, 2.55, 23.63], [2.08, 3.73, 22.9], [2.08, 1.37, 22.9], [4.17, 1.36, 21.47], [4.17, 3.74, 21.47], [2.08, 2.55, 20.67], [2.08, 0.0, 20.74]], "largest_force_eV_per_A": 0.017}, "run_times": ["structure search with the learned potential PET-MAD and D3 (48 atoms): 123 s on 16 vCPUs (Intel Xeon).", "r²SCAN+rVV10 relaxation of a slab in our DFT code, 7 runs (24 to 48 atoms): 31 to 148 s each on 16 vCPUs (AMD EPYC, Intel Xeon).", "r²SCAN+rVV10 single point of a slab in our DFT code, 7 runs (24 to 48 atoms): 22 to 129 s each on 16 vCPUs (AMD EPYC, Intel Xeon)."]}